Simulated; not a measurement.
{"material": "amorphous Sn₇₉Zn₂₁ oxide", "family": "amorphous oxide semiconductors", "design": {"base": "Sn", "second": "Zn", "second_percent": 21, "third": null, "third_percent": 0, "fourth": null, "fourth_percent": 0}, "nominal_atomic_percent": {"O": 64.16, "Sn": 28.32, "Zn": 7.53}, "method": "One cell of this glass, which learned potentials quenched from the melt and DFT then relaxed. One cell's values scatter about the glass's. Springs kept the hot anions from pairing. So fast a quench leaves more disorder than a real glass has, and the composition may really crystallise or unmix. VASP then calculated the cells in r²SCAN+rVV10 at one k-point, without spin. A cell counts as relaxed if no force is over 0.15 eV/Å. A learned potential proposes how the ions follow a strain or a field, and directions in which it slides are pinned. That can leave one cell's modulus a fifth too high. The moduli are Voigt's averages, an upper bound. Neighbours are counted within 1.32 times the cation's usual distance to its three nearest anions, and their means are over the cations. The mean bond length averages each kind of bond's median. The formation energy is from the elements' crystals and molecules, whose runs had their own cutoff and k-meshes, with no correction. The electrons' responses are plain r²SCAN's. The spectrum is of independent electrons on a finer mesh, with the empty bands raised by HSE06's shift. Tauc's line is fitted where α is 30,000 to 200,000 per cm, and no gap is given where it ends well below the cells' lowest transitions. The index is at 633 nm, from ε∞ in a finite field, with that spectrum's dispersion.", "check_against_measurements": {"summary": "Against measurements on dense films and bulk glasses of oxides and oxynitrides, this method's mean error, and its root-mean-square error in a change, were: density 1% low and 5% (45 cases); Young's modulus 18% low and 21% (29 cases); index 1% high and 3% (34 cases); dielectric constant κ 3% low and 37% (76 cases); Tauc gap 13% low and 23% (31 cases, and 1 with no value). Over amorphous materials of all sorts, they were 1% high and 2% for 50 bond lengths, and 1% high and 13% for 53 coordination numbers. No formation energy or thermal conductivity was compared.", "properties": {"density": {"bar": "met", "least_change_taken_as_resolved": "12%"}, "Young's modulus": {"bar": "missed, with an error in a change of 21% (23% among films), against a bar of 11% and 64% for predicting no change", "least_change_taken_as_resolved": "26%"}, "refractive index": {"bar": "missed, with an error in a change of 4.1% among films, against a bar of 3.5% and 19% for predicting no change", "least_change_taken_as_resolved": "7%"}, "dielectric constant κ": {"bar": "missed, with an error in a change of 37% (45% among films), against a bar of 15% and 90% for predicting no change", "least_change_taken_as_resolved": "57%"}, "mean bond length": {"bar": "missed, with an error in a change of 2.7% among films, against a bar of 2% and 22% for predicting no change", "least_change_taken_as_resolved": "4%"}, "mean coordination number": {"bar": "missed, with an error in a change of 13% (15% among films), against a bar of 10% and 69% for predicting no change", "least_change_taken_as_resolved": "17%"}}}, "atoms_in_the_cell": {"O": 63, "Sn": 28, "Zn": 7}, "density_g_per_cm3": 6.44, "youngs_modulus_gpa": 113.691, "mean_coordination": 5.6, "mean_bond_length_angstrom": 2.052, "formation_energy_ev_per_atom": -1.722, "bulk_modulus_gpa": 119.117, "shear_modulus_gpa": 42.393, "failures": [], "structure_from_the_learned_potential": {"cubic_cell_side_angstrom": 10.739, "positions_angstrom": {"O": [[4.162, 1.179, 0.917], [10.7, 9.169, 4.85], [6.901, 5.045, 4.927], [3.097, 9.409, 2.078], [7.882, 7.839, 4.194], [5.068, 3.734, 6.154], [3.932, 0.324, 8.299], [7.658, 2.378, 4.073], [4.767, 4.294, 2.883], [8.499, 4.808, 2.707], [2.103, 5.273, 2.691], [5.135, 7.441, 3.683], [5.344, 2.897, 9.218], [2.436, 10.481, 4.287], [5.451, 10.09, 3.419], [0.05, 3.88, 2.274], [0.803, 6.217, 6.476], [9.553, 9.864, 10.688], [8.646, 4.838, 9.697], [3.621, 3.774, 0.521], [10.729, 3.752, 7.87], [6.632, 9.651, 7.74], [4.435, 8.615, 9.743], [3.459, 1.777, 5.924], [1.345, 2.244, 10.699], [3.823, 6.864, 0.878], [2.433, 7.492, 4.198], [9.474, 6.86, 0.798], [2.542, 5.411, 8.721], [8.179, 10.305, 5.556], [6.574, 9.414, 0.76], [2.546, 2.241, 3.0], [7.754, 7.631, 9.354], [7.74, 1.105, 9.499], [1.187, 7.764, 1.683], [9.422, 1.53, 1.257], [1.327, 7.925, 9.751], [1.153, 4.926, 0.224], [10.178, 1.743, 4.143], [8.916, 2.034, 6.768], [6.422, 1.6, 6.736], [6.801, 1.606, 1.627], [1.687, 9.191, 7.262], [1.567, 3.685, 5.179], [9.403, 4.285, 5.629], [0.213, 10.323, 2.494], [6.634, 4.146, 0.653], [1.904, 10.379, 10.562], [7.403, 4.451, 7.493], [3.588, 7.357, 7.17], [10.393, 6.728, 8.594], [5.576, 5.93, 9.502], [8.067, 10.209, 2.688], [5.947, 7.539, 6.513], [0.75, 0.892, 6.599], [4.281, 9.781, 6.044], [3.595, 5.369, 4.834], [8.803, 6.745, 6.361], [9.165, 9.417, 7.811], [4.938, 1.918, 3.519], [2.747, 2.55, 8.536], [10.555, 6.327, 3.748], [6.6, 6.919, 1.52]], "Sn": [[7.354, 3.255, 5.847], [7.746, 8.447, 6.389], [3.994, 6.135, 2.78], [0.229, 5.973, 1.744], [1.731, 7.165, 7.929], [7.932, 0.484, 7.639], [6.628, 8.583, 2.749], [6.764, 4.252, 9.403], [3.028, 1.146, 9.986], [9.102, 2.862, 2.707], [9.556, 10.54, 3.974], [1.395, 8.967, 3.339], [9.631, 8.072, 9.852], [3.704, 3.284, 4.53], [6.129, 7.672, 10.456], [5.288, 2.914, 1.462], [1.523, 5.693, 4.769], [4.643, 2.221, 7.501], [10.707, 2.65, 5.973], [1.884, 3.445, 1.571], [9.311, 5.278, 7.736], [8.629, 5.929, 4.443], [7.906, 0.271, 0.566], [2.555, 0.029, 6.301], [1.394, 3.875, 9.245], [4.78, 8.908, 7.758], [3.756, 0.396, 2.857], [2.644, 8.511, 0.341]], "Zn": [[10.679, 9.707, 6.759], [5.403, 5.734, 6.004], [0.231, 0.323, 0.698], [6.649, 0.844, 3.571], [3.832, 5.422, 10.178], [7.985, 5.568, 0.979], [4.06, 8.092, 5.16]]}}, "structure_relaxed_by_dft": {"cubic_cell_side_angstrom": 10.729, "positions_angstrom": {"O": [[4.173, 1.169, 0.925], [10.683, 9.147, 4.839], [6.882, 5.041, 4.922], [3.102, 9.401, 2.075], [7.881, 7.833, 4.184], [5.056, 3.73, 6.161], [3.94, 0.32, 8.304], [7.645, 2.382, 4.07], [4.763, 4.286, 2.886], [8.485, 4.807, 2.7], [2.106, 5.262, 2.684], [5.142, 7.433, 3.671], [5.332, 2.889, 9.217], [2.432, 10.468, 4.284], [5.453, 10.073, 3.414], [0.044, 3.876, 2.286], [0.809, 6.219, 6.464], [9.542, 9.862, 10.676], [8.651, 4.815, 9.693], [3.614, 3.763, 0.527], [10.719, 3.749, 7.856], [6.623, 9.648, 7.752], [4.424, 8.596, 9.734], [3.435, 1.781, 5.93], [1.34, 2.229, 10.696], [3.825, 6.855, 0.876], [2.437, 7.488, 4.188], [9.469, 6.868, 0.795], [2.541, 5.399, 8.708], [8.158, 10.296, 5.541], [6.56, 9.41, 0.743], [2.546, 2.229, 2.995], [7.754, 7.604, 9.334], [7.717, 1.117, 9.49], [1.196, 7.751, 1.679], [9.41, 1.545, 1.235], [1.334, 7.915, 9.738], [1.134, 4.914, 0.22], [10.16, 1.745, 4.136], [8.899, 2.033, 6.759], [6.402, 1.595, 6.735], [6.797, 1.601, 1.644], [1.687, 9.183, 7.253], [1.559, 3.684, 5.165], [9.395, 4.285, 5.614], [0.222, 10.323, 2.487], [6.628, 4.127, 0.654], [1.912, 10.368, 10.546], [7.397, 4.44, 7.488], [3.593, 7.358, 7.163], [10.386, 6.715, 8.585], [5.579, 5.916, 9.487], [8.071, 10.183, 2.673], [5.943, 7.541, 6.503], [0.739, 0.887, 6.584], [4.285, 9.785, 6.031], [3.593, 5.363, 4.836], [8.784, 6.735, 6.362], [9.154, 9.409, 7.808], [4.933, 1.912, 3.547], [2.743, 2.547, 8.532], [10.542, 6.32, 3.741], [6.604, 6.915, 1.509]], "Sn": [[7.325, 3.253, 5.843], [7.738, 8.441, 6.387], [3.994, 6.128, 2.776], [0.229, 5.969, 1.74], [1.739, 7.158, 7.921], [7.917, 0.49, 7.632], [6.629, 8.573, 2.739], [6.764, 4.237, 9.394], [3.038, 1.147, 9.988], [9.08, 2.861, 2.696], [9.551, 10.533, 3.965], [1.393, 8.957, 3.329], [9.628, 8.07, 9.837], [3.689, 3.279, 4.536], [6.126, 7.664, 10.435], [5.285, 2.908, 1.475], [1.524, 5.694, 4.758], [4.627, 2.218, 7.501], [10.692, 2.65, 5.962], [1.871, 3.435, 1.576], [9.299, 5.274, 7.73], [8.614, 5.923, 4.436], [7.894, 0.276, 0.564], [2.547, 0.028, 6.291], [1.386, 3.869, 9.238], [4.769, 8.919, 7.751], [3.761, 0.391, 2.864], [2.649, 8.502, 0.338]], "Zn": [[10.665, 9.701, 6.75], [5.379, 5.737, 6.001], [0.238, 0.344, 0.685], [6.649, 0.832, 3.607], [3.836, 5.407, 10.166], [7.986, 5.554, 0.963], [4.068, 8.096, 5.144]]}}, "run_times": ["melt and quench on the learned potential PET-MAD-S 1.6, 6 runs (98 to 100 atoms): 2,431 to 4,675 s each on 16 vCPUs (AMD EPYC, Intel Xeon).", "r²SCAN+rVV10 relaxation in VASP, 6 runs (98 to 100 atoms): 549 to 1,355 s each on 16 vCPUs (AMD EPYC, Intel Xeon).", "r²SCAN response to a field in VASP, 4 runs (98 to 100 atoms): 1,495 to 3,970 s each on 16 vCPUs (AMD EPYC, Intel Xeon).", "r²SCAN+rVV10 force constants in VASP, 4 runs (98 to 100 atoms): 1,348 to 1,829 s each on 16 vCPUs (AMD EPYC, Intel Xeon).", "r²SCAN+rVV10 elastic constants in VASP, 6 runs (98 to 100 atoms): 2,030 to 3,271 s each on 16 vCPUs (AMD EPYC, Intel Xeon).", "HSE06 levels in VASP, 4 runs (98 to 100 atoms): 194 to 373 s each on 16 vCPUs (AMD EPYC).", "r²SCAN optical spectrum in VASP, 4 runs (98 to 100 atoms): 1,390 to 2,296 s each on 16 vCPUs (AMD EPYC)."]}